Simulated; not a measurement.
{"formula": "Hf7S12", "space_group": "P-1", "property": "relaxed structure and formation energy", "method": {"name": "r²SCAN", "program": "dft", "known_error": "On compounds other than oxides and halides in our tests, it missed measured formation enthalpies by 0.06 eV per atom and volumes by 1.6% on average. Its competing phases and elements may have used any of our builds. Put on one zero, their energies agreed within 0.13 meV per atom in nine of ten, but about one magnetic run in fifty ended in another state."}, "notes": ["A learned potential took the relaxation's first steps, and DFT finished it. No distortion of lower symmetry was looked for, except any that an order of spins or orbitals brings, so the crystal may be unstable against one.", "The values with spin–orbit coupling rest on a further run, with no atom moved. All the others leave it out.", "The hull is built from a list of measured and predicted phases of these elements, in the same method. Most of those were relaxed by a learned potential and then loosely by DFT, which in a few left the potential's cell as it was.", "In our tests the cohesive energies of 22 transition metals missed by 0.4 eV per atom on average, and a compound carries its elements' errors in proportion.", "The states at the Fermi level are averaged over about 0.1 eV.", "A label such as Hf1 counts that element's sites, in the structure's order.", "The formation energy is relative to hcp Hf and orthorhombic S₈.", "Our list of phases has no other structure of this formula, so none was compared."], "values": {"formation_energy_eV_per_atom": -1.777, "energy_above_hull_meV_per_atom": 8, "cohesive_energy_eV_per_atom": 5.99, "band_gap_eV": 0.0, "states_at_fermi_level_per_eV_per_atom": 0.3, "unenhanced_sommerfeld_coefficient_mJ_per_K2_per_mol_of_atoms": 0.7, "density_g_per_cm3": 6.7, "volume_Å3_per_atom": 21.31, "magnetic_order": "none", "formation_energy_with_spin_orbit_eV_per_atom": -1.774, "band_gap_with_spin_orbit_eV": 0.0, "states_at_fermi_level_with_spin_orbit_per_eV_per_atom": 0.3, "dimensions_of_bonding": 3, "is_polar": false, "nearest_neighbours_Å": {"Hf–S": 2.47}, "neighbours": {"Hf1, Hf2, Hf3, Hf4, Hf5, Hf6, Hf7 and Hf8": "6 S at 2.47 to 2.67 Å [HfS₆ octahedron, angles 83 to 97°]", "S1, S9 and S12": "4 Hf at 2.47 to 2.64 Å", "S2, S4, S5, S6, S8 and S11": "3 Hf at 2.50 to 2.58 Å", "S3, S7 and S10": "4 Hf at 2.56 to 2.67 Å"}, "shortest_distances_of_other_pairs_Å": {"Hf–Hf": 3.31}, "lowest_mixture_of_other_formulas": [{"formula": "Hf5S8", "space_group": "R-3m", "share_of_atoms": 0.684, "formation_energy_eV_per_atom": -1.776, "structure_is_by_analogy": true}, {"formula": "HfS2", "space_group": "P-3m1", "share_of_atoms": 0.316, "formation_energy_eV_per_atom": -1.804, "structure_is_from": "the Materials Project"}], "energy_above_that_mixture_meV_per_atom": 8}, "structure": {"cell": {"a": 7.218, "b": 9.519, "c": 12.178, "alpha": 80.44, "beta": 89.81, "gamma": 79.13}, "sites": [["Hf", "1a", 0, 0, 0], ["Hf", "1d", 0.5, 0, 0], ["Hf", "2i", 0.0792, 0.667, 0.497], ["Hf", "2i", 0.169, 0.3259, 0.9978], ["Hf", "2i", 0.2524, 1.0029, 0.501], ["Hf", "2i", 0.3188, 0.7248, 0.7347], ["Hf", "2i", 0.3345, 0.6671, 0.0104], ["Hf", "2i", 0.4189, 0.3393, 0.498], ["S", "2i", 0.0299, 0.8637, 0.6269], ["S", "2i", 0.0589, 0.7521, 0.1244], ["S", "2i", 0.11, 0.5839, 0.879], ["S", "2i", 0.1314, 0.4712, 0.3773], ["S", "2i", 0.2015, 0.1963, 0.6212], ["S", "2i", 0.229, 0.0831, 0.1213], ["S", "2i", 0.2726, 0.9127, 0.8751], ["S", "2i", 0.2994, 0.803, 0.3826], ["S", "2i", 0.3643, 0.5215, 0.6293], ["S", "2i", 0.4014, 0.4116, 0.1263], ["S", "2i", 0.4349, 0.2486, 0.8748], ["S", "2i", 0.4619, 0.1369, 0.3725]], "relaxed_in": "r²SCAN", "before_relaxation": {"source": "a guess, made by putting other elements into another crystal's structure, and relaxing or resizing it with learned potentials", "space_group": "P-1", "cell": {"a": 7.191, "b": 9.494, "c": 12.347, "alpha": 80.49, "beta": 89.83, "gamma": 79.09}, "sites": [["Hf", "1a", 0, 0, 0], ["Hf", "1d", 0.5, 0, 0], ["Hf", "2i", 0.0811, 0.6669, 0.5001], ["Hf", "2i", 0.1695, 0.3272, 0.9987], ["Hf", "2i", 0.2509, 0.9983, 0.5017], ["Hf", "2i", 0.3174, 0.7276, 0.7344], ["Hf", "2i", 0.335, 0.6657, 0.0082], ["Hf", "2i", 0.4172, 0.3323, 0.4992], ["S", "2i", 0.0269, 0.8643, 0.6283], ["S", "2i", 0.0587, 0.7512, 0.1223], ["S", "2i", 0.1099, 0.5842, 0.8778], ["S", "2i", 0.1338, 0.4724, 0.38], ["S", "2i", 0.2004, 0.1957, 0.6191], ["S", "2i", 0.2287, 0.0829, 0.1195], ["S", "2i", 0.2726, 0.9113, 0.8753], ["S", "2i", 0.2991, 0.8031, 0.3816], ["S", "2i", 0.3685, 0.5228, 0.6278], ["S", "2i", 0.4016, 0.4109, 0.1274], ["S", "2i", 0.4358, 0.2479, 0.8768], ["S", "2i", 0.4603, 0.136, 0.3723]]}}, "notes_on_the_results": {"notes": ["Through its 6 S, each Hf shares a face with 0 to 1 Hf, edges with 3 to 7 Hf, and corners with 0 to 9 Hf (Hf–S–Hf 132 to 174°).", "The relaxed crystal is itself among the listed phases, one built by analogy with a form of Ti₇S₁₂.", "No lower state came from starting with parallel or opposed spins."]}, "run_times": {"relaxation_and_ground_state": ["The learned potential PET-MAD, first guess at the structure, which DFT may not use (38 atoms): 10 s on 4 vCPUs (Intel Xeon).", "r²SCAN single point, 18 runs: from 29 s (38 atoms, 48 k-points, light settings) to 2.8 min (76 atoms, 30 k-points, spin-polarised, light settings) on 16 vCPUs (AMD EPYC), summing to 18 min.", "r²SCAN relaxation (38 atoms, 60 k-points, 6 steps): 65 s on 16 vCPUs (AMD EPYC).", "r²SCAN single point with band energies (38 atoms, 72 k-points, bands at 184 k-points): 3.1 min on 16 vCPUs (AMD EPYC).", "r²SCAN single point with density of states (38 atoms, 24 k-points, 192-point k-mesh for the density of states): 75 s on 16 vCPUs (AMD EPYC).", "r²SCAN+SOC single point with density of states (38 atoms, 24 k-points, 192-point k-mesh for the density of states): 4.2 min on 16 vCPUs (AMD EPYC).", "Together these used 7.3 vCPU-hours."]}}